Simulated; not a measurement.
{"formula": "PdPt6Zn2", "space_group": "C2/m", "property": "optical response and colour of a metal", "method": {"name": "r²SCAN", "program": "dft", "known_error": "In our tests on 21 metals, its reflectance near 633 nm missed the measured one by 4 percentage points in the median, but by 19 to 28 in copper, TiN and AuAl₂, and in an earlier test by 38 in VN."}, "notes": ["The spectrum is that of independent particles, without local fields or spin–orbit coupling. The free electrons' damping isn't calculated, but taken as 0.1 eV. The transitions between bands are smeared by 0.1 eV, and their lifetimes, which would smooth peaks and dips, are left out.", "A reflectance is a flat surface's at normal incidence, and the colour is that of its mirror reflection in daylight. They and ε are means over polarisations. The film is free-standing and has that mean ε, and the sunlight is AM1.5G. The sphere is far smaller than the wavelength, and a value for a range is a mean over photon energy.", "The lowest plasmon is taken as the first energy at which ε₁ rises through zero with an ε₂ under 2, or under 5 if that zero is sharp. The strongest peak of energy loss can lie far higher. Over 8 eV ε₁ often grazes zero, so the plasmon can be many eV wide, and another zero could have counted. Its energy hasn't been tested against measurement."], "structure": {"cell": {"a": 4.744, "b": 8.423, "c": 6.698, "beta": 89.63}, "sites": [["Pd", "2a", 0, 0, 0], ["Pt", "4g", 0, 0.3343, 0], ["Pt", "8j", 0.177, 0.1611, 0.6608], ["Zn", "4i", 0.3258, 0, 0.3265]], "relaxed_in": "r²SCAN", "starting_structure": "a calculated one from the Alexandria database"}, "values": {"unscreened_plasma_energy_of_free_electrons_eV": 5.47, "least_unscreened_plasma_energy_over_polarisations_eV": 4.82, "polarisation_of_plasmon_and_onset": "in the direction in which the crystal conducts best", "lowest_plasmon_eV": 21.92, "interband_onset_eV": null, "reflectance_percent": {"450 nm": 58, "550 nm": 63, "633 nm": 67, "650 nm": 68}, "permittivity_at_633_nm": {"ε1": -12, "ε2": 19}, "interband_ε2": {"0.5 eV": 109, "0.75 eV": 63, "1 eV": 43, "1.25 eV": 32, "1.5 eV": 26, "2 eV": 18, "3 eV": 12, "5 eV": 5.6}, "plasmonic_quality_−ε1/ε2_at_633_nm": 0.62, "colour_CIELAB": {"L*": 84, "a*": 1, "b*": 5, "C*": 5}, "sunlight_absorbed_by_an_opaque_piece_percent": 30, "daylight_through_a_10_nm_film_percent": 24, "width_of_hyperbolic_range_eV": 0.0, "absorption_of_a_small_sphere_in_water_um2_per_um3": {"400 to 700 nm": 17, "700 to 1350 nm": 3.5}, "mean_interband_ε2_from_800_to_2500_nm": 49}, "ground_state": {"method": "r²SCAN", "program": "dft", "energy_above_hull_meV_per_atom": 63, "magnetic_order": "none"}, "notes_on_the_results": {"notes": ["The free electrons' plasma energy is 5.47 eV (6.4 at 41° from c, 5.1 at 41° from a and 4.8 along b). The plasmon is given for light polarised in the direction in which the crystal conducts best. That polarisation's ε₁ first rises through zero at 5.70 eV, but with an ε₂ of 5.3 that is too damped to count as a plasmon. The lowest zero that is sharp, or has little loss, is the plasmon at 21.92 eV.", "For light polarised in the direction in which the crystal conducts best, the ε₂ of the transitions between bands is already over 1 at 0.3 eV, the lowest energy that is looked at, so no onset is given. A clear window, in which it stays under 1 just above the plasmon, is looked for only where the plasmon lies under 5 eV.", "At 633 nm, depending on the polarisation, the reflectance runs from 65 to 69%, a contrast of 4 points.", "The absorption of a small sphere of it in water has no strong, clear peak between 0.5 and 5 eV, but rises to 81 μm² per μm³ by 5 eV. The sphere's plasmon needs ε₁ near −3.5 and a small ε₂.", "From 5.41 eV to 6.06 eV, ε₁ is negative for one polarisation and positive for another. But to count as hyperbolic it has to be larger in size than ε₂ in both, and no such range is 0.05 eV wide. Within that stretch it comes nearest at 5.72 eV, where ε is −0.22 + 5.2i along b and 0.23 + 5.3i at 30° from c."]}, "run_times": {"this_property": ["r²SCAN single point with independent-particle optics (9 atoms, 486 k-points, 156 bands, k·p interpolation between the k-points): 4.5 min on 4 vCPUs (AMD EPYC)."]}}